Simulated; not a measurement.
{"formula": "HgFe2Cl8", "space_group": "C2/m", "property": "Bader charges", "method": {"name": "r²SCAN+U+rVV10 (U = 2.5 eV on Fe), with Bader's analysis of the density", "program": "our DFT code", "known_error": "In our tests on over 100 crystals, our DFT code's and VASP's mean charges of an element differed by 0.01 e in the median, and by about 0.3 e at most, in perchlorates, where our DFT code's match a calculation with all the electrons."}, "notes": ["A Bader charge is not an oxidation state: in a salt it's usually smaller, and in an alloy it also counts how the atoms share the space.", "Our own script averages the atoms' charges, and gives any maximum of the density on a bond between two like atoms of a non-metal or metalloid to those atoms.", "The values leave out spin–orbit coupling.", "The remaining notes are on the crystal's structure and ground state.", "In our tests on five chlorides and bromides, the gap in r²SCAN with a U was up to 1.5 eV too narrow.", "r²SCAN+U+rVV10 can choose the wrong magnetic order, or give one to a crystal that really has none."], "caution": "The crystal's structure or ground state is in some doubt; see the notes after the results.", "values": {"mean_charges_e": {"Hg": 0.97, "Fe": 1.6, "Cl": -0.52}, "mean_basin_volumes_Å3": {"Hg": 19.9, "Fe": 11.2, "Cl": 31.2}}, "structure": {"cell": {"a": 12.952, "b": 7.408, "c": 6.155, "beta": 95.43}, "sites": [["Hg", "2a", 0, 0, 0], ["Fe", "4i", 0.181, 0, 0.6303], ["Cl", "4i", 0.1769, 0, 0.2674], ["Cl", "4i", 0.3417, 0, 0.7554], ["Cl", "8j", 0.0918, 0.2348, 0.7483]], "relaxed_in": "r²SCAN+U+rVV10 (U = 2.5 eV on Fe)", "starting_structure": "a calculated one from the Alexandria database"}, "ground_state": {"method": "r²SCAN+U+rVV10", "program": "our DFT code", "energy_above_hull_meV_per_atom": 71, "magnetic_order": "antiferromagnetic"}, "notes_on_the_results": {"notes": ["The remaining notes are on the crystal's structure and ground state.", "The crystal's relaxation moved far from the starting structure."]}, "run_times": {"this_property": ["Our DFT code, r²SCAN+U+rVV10 single point with Bader charges (22 atoms, 72 k-points, spin-polarised): 42 s on 16 vCPUs (AMD EPYC)."]}}